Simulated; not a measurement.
{"title": "The residual resistivity of TiAl (L10) with Al on sites of Ti, 2.9 for each 100 of all its sites, which is 6% of its Ti sites", "composition, at.%": {"Ti": 47.1, "Al": 52.9}, "the perfect crystal": "TiAl (L10), P4/mmm (123)", "series": ["The residual resistivity of TiAl (L10) with Al on sites of Ti", "The residual resistivity of TiAl (L10) with defects, about 3 for each 100 of all the crystal's sites", "The residual resistivity of aluminides with Al on sites of the other element, about 3 for each 100 of all the crystal's sites"], "method": "The Kubo–Greenwood formula, summed by our own script on the levels and velocities of plane-wave PAW DFT in VASP 6.6.1, in r²SCAN, PBEsol and LDA, all on structures that PBEsol relaxed at 400 eV on 2×2×2 k-points. Each method has one self-consistent run on each cell, on 8 other inequivalent k-points, at 400 eV, with a Gaussian smearing of 0.1 eV and the PBE PAW datasets Al and Ti_pv. The runs have no spin, and no moments were tried. A periodic cell conducts perfectly by itself, so each one's conductivity, as a mean over directions, was summed with an added scattering rate η of 0.1 to 0.5 eV (a Lorentzian's half width), and fitted to 1/(ρ + aη) + cη. The result is the cells' mean ρ, and the extrapolation is our own. The atoms are at rest, so it leaves out phonons, as well as grain boundaries, surfaces, spin–orbit coupling and localisation beyond the cell.", "structures found by": "Three supercells of different shapes each had 102 Ti and 102 Al sites. In each, 6 random Ti atoms were replaced by Al. Each cell was shaken and relaxed on the learned potential PET-MAD, and PBEsol then relaxed its atoms and its cell. The disorder is frozen in, and wasn't annealed. We didn't calculate whether the crystal would hold so much, or would hold it in this form, so a real film may instead have other defects, clusters or a second phase.", "our tests": "We compared about 680 of our results with about 3 defects for each 100 sites, in PBEsol, with the dilute limit by another method and program, which they needn't match exactly. In hosts with ample carriers, about 530 defects with no spin gave a median of 0.99 times that limit, with four fifths between 0.78 and 1.22 times, and all between 0.3 and 2.5. Another 70 weak scatterers, whose limit is under 5 µΩ·cm, gave 0.8 to 2.3 times, and 34 that were run with spin 0.2 to 1.9. In semimetals and other hosts with few carriers, 46 gave 0.1 to 3.3 times. That leaves out the cases that we call unresolved and ten whose guests lay in another place, and no larger amount was compared. The functionals share these errors, so their spread is no bound on them.", "lab check": "This method narrowly passed its lab check on crystals. r²SCAN (or PBEsol, for three with moments) was off by a factor of 1.32 on average, where our limit for passing is 1.35, against the measured residual resistivities of 21 crystals with 2 to 26% of vacancies or solutes. It gave 0.6 to 1.3 times the measured value, but 3.5 times for one nitride whose perfect crystal is unstable. It put in the right order all ten pairs that differ only in amount, and whose measured values differ by over 20%. None had interstitials or exchanged atoms, and none was of NiAl, TiN, Ru, Mo, Rh or Ir.", "doubts": ["These cells have no spin, though r²SCAN gives their host or guest moments in some of our other runs. So r²SCAN's value may not be for its own lowest state."], "results": {"r²SCAN": {"the residual resistivity, in µΩ·cm": 39.8, "the same from each cell alone, µΩ·cm": [40.2, 40.0, 39.3], "the same from η of 0.2 to 0.6 eV, µΩ·cm": 45.0, "the same for the perfect crystal, which should give zero, µΩ·cm": 2.1, "states at the Fermi level, per eV and atom": 0.7, "the perfect crystal's states there": 0.75}, "PBEsol": {"the residual resistivity, in µΩ·cm": 41.8, "the same from each cell alone, µΩ·cm": [43.5, 42.0, 39.8], "the same from η of 0.2 to 0.6 eV, µΩ·cm": 47.2, "the same for the perfect crystal, which should give zero, µΩ·cm": 2.7, "states at the Fermi level, per eV and atom": 0.79, "the perfect crystal's states there": 0.89}, "LDA": {"the residual resistivity, in µΩ·cm": 42.3, "the same from each cell alone, µΩ·cm": [44.1, 42.5, 40.1], "the same from η of 0.2 to 0.6 eV, µΩ·cm": 47.7, "the same for the perfect crystal, which should give zero, µΩ·cm": 2.8, "states at the Fermi level, per eV and atom": 0.8, "the perfect crystal's states there": 0.91}}, "the methods' range, as % of their mean": 6, "the resistivity over the number of defects for each 100 of all the sites, µΩ·cm": {"r²SCAN": 14, "PBEsol": 14, "LDA": 14}, "the relaxed cells, in PBEsol": {"density, g/cm³": 3.88, "the perfect crystal's density, g/cm³": 3.94, "swelling over the perfect crystal with as many sites, % by volume (unsure by 0.5 points or more)": -0.1, "the largest principal strain of any cell against the perfect crystal, at equal volumes, % (unsure by up to 2 points)": 0.4, "rms move of the atoms from their sites, Å": 0.04, "shortest and typical distance from an atom of the first element to the nearest of the second, Å": {"Ti–Ti": [2.75, 2.78], "Ti–Al": [2.69, 2.79], "Al–Al": [2.76, 2.78]}}, "the first cell": {"vectors, Å": [[0.005, 11.166, -8.086], [-13.966, -2.798, -4.043], [-5.584, 8.375, 12.133]], "atoms, Å": [["Al", -16.75, 13.95, -4.04], ["Al", -16.76, 5.58, 0.01], ["Al", -16.75, 5.59, 4.05], ["Al", -16.74, 5.58, 8.08], ["Al", -16.75, 8.37, 0.0], ["Al", -16.76, 8.38, 4.05], ["Al", -16.75, 11.16, -4.06], ["Al", -16.76, 11.16, 0.0], ["Al", -9.81, 4.18, -6.06], ["Al", -16.76, 11.16, 4.04], ["Al", -16.76, 13.96, -0.01], ["Al", -13.98, 0.01, -4.05], ["Al", -13.98, -0.01, -0.02], ["Al", -13.95, 2.78, -4.02], ["Al", -13.96, 2.78, 0.02], ["Al", -13.95, 13.94, -4.05], ["Al", -13.95, 5.59, -8.09], ["Al", -13.95, 5.59, -4.03], ["Al", -13.95, 5.57, 0.01], ["Al", -13.95, 5.58, 4.05], ["Al", -13.96, 5.58, 8.08], ["Al", -12.57, 9.77, -6.06], ["Al", -13.96, 8.36, -8.1], ["Al", -13.97, 8.35, -4.03], ["Al", -13.98, 8.37, 0.01], ["Al", -13.96, 8.38, 4.06], ["Al", -13.95, 8.37, 8.08], ["Al", -13.97, 11.16, -4.03], ["Al", -13.97, 11.16, 0.0], ["Al", -13.96, 11.16, 4.04], ["Al", -13.95, 13.96, -0.01], ["Al", -13.96, 13.96, 4.03], ["Al", -11.17, 0.01, -4.06], ["Al", -11.16, 0.0, -0.01], ["Al", -11.18, 2.78, -4.03], ["Al", -11.17, 2.77, 0.02], ["Al", -9.78, 4.21, 6.08], ["Al", -11.16, 2.78, 4.01], ["Al", -11.18, 5.59, -8.09], ["Al", -11.18, 5.59, -4.03], ["Al", -11.17, 5.58, 0.01], ["Al", -11.16, 5.59, 4.02], ["Al", -11.18, 16.76, 0.02], ["Al", -11.16, 8.36, -8.1], ["Al", -11.17, 8.36, -4.02], ["Al", -11.16, 8.37, 0.0], ["Al", -9.77, 9.74, 6.07], ["Al", -11.17, 8.36, 4.03], ["Al", -11.18, 8.36, 8.11], ["Al", -11.17, 11.17, -4.02], ["Al", -11.17, 11.18, -0.01], ["Al", -11.18, 11.16, 4.03], ["Al", -11.18, 13.95, 0.03], ["Al", -11.18, 13.94, 4.07], ["Al", -8.39, 11.17, -8.06], ["Al", -8.38, 2.78, -4.04], ["Al", -6.98, 4.19, 2.02], ["Al", -8.37, 2.77, -0.02], ["Al", -8.38, 2.81, 4.05], ["Al", -8.38, 5.59, -4.02], ["Al", -8.36, 5.6, -0.03], ["Al", -8.37, 5.59, 4.05], ["Al", -8.38, 16.76, 0.03], ["Al", -8.39, 8.37, -8.06], ["Al", -8.38, 8.37, -4.05], ["Al", -8.37, 8.37, 0.0], ["Al", -8.37, 8.35, 4.02], ["Al", -8.37, 8.36, 8.11], ["Al", -8.39, 11.18, -4.05], ["Al", -8.37, 11.17, -0.01], ["Al", -8.38, 11.16, 4.03], ["Al", -8.38, 11.17, 8.11], ["Al", -8.38, 13.95, 0.03], ["Al", -8.38, 13.94, 4.06], ["Al", -8.37, 16.75, 4.05], ["Al", -5.59, 11.17, -8.07], ["Al", -5.59, 2.78, -4.04], ["Al", -5.58, 2.79, -0.02], ["Al", -5.59, 13.95, -4.01], ["Al", -5.58, 5.57, -4.05], ["Al", -5.56, 5.58, -0.04], ["Al", -5.59, 5.59, 4.07], ["Al", -5.6, 5.59, 8.09], ["Al", -5.59, 8.37, -8.07], ["Al", -5.58, 8.37, -4.04], ["Al", -5.57, 8.37, 0.0], ["Al", -5.59, 8.36, 4.04], ["Al", -5.6, 8.38, 8.09], ["Al", -5.58, 11.17, -4.05], ["Al", -5.59, 11.16, 0.0], ["Al", -5.6, 11.16, 4.05], ["Al", -5.6, 11.18, 8.09], ["Al", -5.59, 13.95, -0.01], ["Al", -5.58, 13.96, 4.04], ["Al", -5.57, 16.75, 4.04], ["Al", -2.78, 11.16, -8.08], ["Al", -2.8, 2.8, 0.0], ["Al", -2.79, 13.96, -4.04], ["Al", -1.36, 6.97, -2.02], ["Al", -2.79, 5.56, -4.07], ["Al", -2.8, 5.58, 0.02], ["Al", -2.8, 5.58, 4.04], ["Al", -2.78, 8.37, -4.07], ["Al", -2.79, 8.37, 0.02], ["Al", -2.78, 11.16, -4.03], ["Al", -2.78, 11.15, -0.01], ["Al", -5.59, 8.38, 12.13], ["Al", -19.54, 11.16, 4.04], ["Ti", -15.34, 4.19, 6.06], ["Ti", -15.37, 6.99, 2.04], ["Ti", -15.38, 6.99, 6.05], ["Ti", -9.79, 9.76, -10.09], ["Ti", -15.35, 9.78, 2.05], ["Ti", -15.33, 9.84, 6.08], ["Ti", -15.38, 12.56, -2.0], ["Ti", -15.37, 12.56, 1.95], ["Ti", -15.33, 15.33, 2.02], ["Ti", -12.57, 1.36, -1.98], ["Ti", -12.58, 12.47, -6.08], ["Ti", -12.56, 4.18, -2.05], ["Ti", -12.53, 4.17, 2.05], ["Ti", -12.47, 15.34, -2.04], ["Ti", -12.57, 7.08, -6.06], ["Ti", -12.57, 7.0, -2.0], ["Ti", -12.59, 6.97, 2.0], ["Ti", -12.61, 6.96, 6.06], ["Ti", -7.01, 9.77, -10.07], ["Ti", -12.58, 9.76, -1.95], ["Ti", -12.54, 9.76, 2.02], ["Ti", -12.48, 9.75, 6.06], ["Ti", -6.96, 1.39, -2.01], ["Ti", -12.58, 12.53, -2.04], ["Ti", -12.61, 12.57, 2.05], ["Ti", -7.08, 4.2, -6.05], ["Ti", -12.54, 15.36, 2.01], ["Ti", -6.95, 7.0, -6.05], ["Ti", -9.77, 1.4, -2.07], ["Ti", -9.77, 12.58, -6.04], ["Ti", -9.77, 4.18, -1.93], ["Ti", -9.68, 4.2, 1.95], ["Ti", -9.75, 6.89, -6.05], ["Ti", -9.76, 6.96, -2.05], ["Ti", -9.78, 7.0, 2.05], ["Ti", -9.78, 6.98, 6.08], ["Ti", -9.78, 6.97, 10.09], ["Ti", -9.86, 9.76, -6.06], ["Ti", -9.79, 9.78, -2.03], ["Ti", -9.77, 9.77, 1.96], ["Ti", -4.18, 1.37, -1.97], ["Ti", -9.78, 12.65, -2.0], ["Ti", -9.78, 12.56, 2.03], ["Ti", -9.8, 12.46, 6.06], ["Ti", -9.78, 15.35, 2.1], ["Ti", -4.16, 6.96, -6.06], ["Ti", -6.96, 1.47, 2.02], ["Ti", -7.02, 4.19, -2.1], ["Ti", -7.07, 15.35, -1.95], ["Ti", -6.94, 6.98, -1.99], ["Ti", -6.95, 6.9, 1.99], ["Ti", -6.94, 6.96, 6.05], ["Ti", -6.96, 18.15, 2.05], ["Ti", -6.99, 9.79, -6.06], ["Ti", -6.99, 9.77, -2.04], ["Ti", -6.99, 9.75, 2.04], ["Ti", -7.06, 9.77, 6.07], ["Ti", -7.0, 9.79, 10.09], ["Ti", -6.96, 12.56, -2.03], ["Ti", -6.96, 12.55, 2.02], ["Ti", -6.97, 12.58, 6.07], ["Ti", -1.4, 4.27, -2.0], ["Ti", -6.99, 15.35, 2.01], ["Ti", -6.96, 15.35, 6.01], ["Ti", -1.4, 9.75, -6.07], ["Ti", -4.16, 12.54, -6.07], ["Ti", -4.22, 4.15, -2.04], ["Ti", -4.28, 4.18, 2.04], ["Ti", -4.23, 4.19, 6.05], ["Ti", -4.08, 6.97, -2.04], ["Ti", -4.14, 6.99, 2.0], ["Ti", -4.16, 7.0, 6.08], ["Ti", -18.15, 4.18, 6.06], ["Ti", -4.19, 9.77, -6.06], ["Ti", -4.21, 9.77, -2.03], ["Ti", -4.2, 9.78, 2.04], ["Ti", -4.21, 9.77, 6.06], ["Ti", -18.16, 6.96, 6.08], ["Ti", -4.15, 12.55, -2.01], ["Ti", -4.18, 12.57, 2.02], ["Ti", -18.14, 9.75, 2.01], ["Ti", -12.57, 1.35, -6.07], ["Ti", -4.2, 15.35, 2.01], ["Ti", -18.15, 12.57, 2.06], ["Ti", -12.55, 7.01, -10.11], ["Ti", -1.36, 12.56, -6.04], ["Ti", -15.39, 1.41, -2.04], ["Ti", -15.39, 1.4, 2.02], ["Ti", -15.34, 4.19, -1.95], ["Ti", -15.35, 4.19, 2.01], ["Ti", -15.38, 6.88, -6.06], ["Ti", -15.38, 6.95, -2.02], ["Ti", -15.28, 9.75, -6.07], ["Ti", -15.34, 9.75, -2.05], ["Ti", -12.57, -1.4, -2.1], ["Ti", -12.56, 4.2, -6.06]]}, "run_times": ["relaxations with the learned potential PET-MAD, and not DFT, 4 runs (204 atoms): 41 to 51 s each on 4 vCPUs (AMD EPYC).", "PBEsol relaxation, in VASP, 4 runs (204 atoms): 666 to 2,072 s each on 32 vCPUs (AMD EPYC).", "r²SCAN single point with optical matrix elements, in VASP, 6 runs (204 atoms): 2,502 to 4,622 s each on 32 vCPUs (AMD EPYC, Intel Xeon).", "PBEsol single point with optical matrix elements, in VASP, 6 runs (204 atoms): 1,374 to 2,892 s each on 32 vCPUs (AMD EPYC, Intel Xeon).", "LDA single point with optical matrix elements, in VASP, 6 runs (204 atoms): 1,421 to 3,550 s each on 32 vCPUs (AMD EPYC, Intel Xeon)."]}